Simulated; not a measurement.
{"formula": "Cu2Ag7", "space_group": "I4/mmm", "property": "optical response and colour of a metal", "method": {"name": "r²SCAN", "program": "dft", "known_error": "In our tests on 21 metals, its reflectance near 633 nm missed the measured one by 4 percentage points in the median, but by 19 to 28 in copper, TiN and AuAl₂, and in an earlier test by 38 in VN."}, "notes": ["The spectrum is that of independent particles, without local fields or spin–orbit coupling. The free electrons' damping isn't calculated, but taken as 0.1 eV. The transitions between bands are smeared by 0.1 eV, and their lifetimes, which would smooth peaks and dips, are left out.", "A reflectance is a flat surface's at normal incidence, and the colour is that of its mirror reflection in daylight. They and ε are means over polarisations. The film is free-standing and has that mean ε, and the sunlight is AM1.5G. The sphere is far smaller than the wavelength, and a value for a range is a mean over photon energy.", "r²SCAN puts the filled d bands of Cu and Ag too high, so any transitions from them begin too low, in a true metal by some tenths of an eV.", "The lowest plasmon is taken as the first energy at which ε₁ rises through zero with an ε₂ under 2, or under 5 if that zero is sharp."], "values": {"unscreened_plasma_energy_of_free_electrons_eV": 8.76, "least_unscreened_plasma_energy_over_polarisations_eV": 8.39, "polarisation_of_plasmon_and_onset": "none, as they are those of the mean ε", "lowest_plasmon_eV": null, "interband_onset_eV": null, "reflectance_percent": {"450 nm": 72, "550 nm": 88, "633 nm": 93, "650 nm": 94}, "permittivity_at_633_nm": {"ε1": -16, "ε2": 2.5}, "interband_ε2": {"0.5 eV": 17, "0.75 eV": 8.2, "1 eV": 4.2, "1.25 eV": 1.7, "1.5 eV": 1.1, "2 eV": 1.5, "3 eV": 2.4, "5 eV": 3.9}, "plasmonic_quality_−ε1/ε2_at_633_nm": 6.5, "colour_CIELAB": {"L*": 95, "a*": -1, "b*": 12, "C*": 12}, "sunlight_absorbed_by_an_opaque_piece_percent": 11, "daylight_through_a_10_nm_film_percent": 56, "width_of_hyperbolic_range_eV": 0.0, "absorption_of_a_small_sphere_in_water_um2_per_um3": {"400 to 700 nm": 44, "700 to 1350 nm": 0.58}, "mean_interband_ε2_from_800_to_2500_nm": 5.0}, "structure": {"cell": {"a": 2.896, "c": 34.328}, "sites": [["Cu", "4e", 0, 0, 0.2303], ["Ag", "2a", 0, 0, 0], ["Ag", "4e", 0, 0, 0.1196], ["Ag", "4e", 0, 0, 0.3203], ["Ag", "4e", 0, 0, 0.4402]], "relaxed_in": "r²SCAN", "starting_structure": "a calculated one from the Open Quantum Materials Database"}, "ground_state": {"method": "r²SCAN", "program": "dft", "energy_above_hull_meV_per_atom": 35, "magnetic_order": "none"}, "notes_on_the_results": {"notes": ["The free electrons' plasma energy is 8.76 eV (8.9 across c and 8.4 along c). The mean ε₁ first rises through zero at 3.59 eV, but with an ε₂ of 3.8 that is too damped to count as a plasmon. With such a loss a zero counts only if its width is under a fifth of its energy, and this one's width is 2.16 eV. The mean ε has no plasmon up to 24 eV.", "Up to 8 eV, the mean ε₂ of the transitions between bands has a local peak of 6.0 at 4.0 eV. It is already over 1 at 0.3 eV, the lowest energy that is looked at, so no onset is given.", "Between 0.5 and 5 eV, a small sphere of it in water absorbs with its most prominent peak at 3.02 eV, where its cross-section for each volume is 121 μm² per μm³ and ε is −3.4 + 2.5i for the polarisation that absorbs most. The sphere's plasmon needs ε₁ near −3.5 and a small ε₂.", "From 3.56 eV to 3.63 eV, ε₁ is negative for one polarisation and positive for another. But to count as hyperbolic it has to be larger in size than ε₂ in both, and no such range is 0.05 eV wide. Within that stretch it comes nearest at 3.60 eV, where ε is 0.12 + 3.8i across c and −0.16 + 3.8i along c."]}, "run_times": {"this_property": ["r²SCAN single point with independent-particle optics (9 atoms, 484 k-points, 242-point k-mesh for the optics, 134 bands, k·p interpolation between the k-points): 3.3 min on 4 vCPUs (Intel Xeon)."]}}